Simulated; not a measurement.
{"formula": "Sr2Co3RuGe4", "space_group": "P-4m2", "property": "Mössbauer parameters", "of": {"nucleus": "99Ru"}, "method": {"name": "r²SCAN", "program": "dft", "known_error": "In our tests its isomer shifts missed 11 measured ones by 0.06 mm/s on average, of a range of 1.9."}, "notes": ["The parameters are for atoms at rest. Velocities are for the γ ray of 89.4 keV. The coupling is eQVzz, for the excited level's tabulated quadrupole moment Q of +231 mb (Stone, IAEA, INDC(NDS)-0833, 2021).", "The hyperfine field rests on the calculated magnetic order, leaves out its orbital and dipolar parts, which can be as large, and isn't given as a value. In our tests on two oxides, with parallel spins, it was 0.9 and 2.9 times the measured one.", "The isomer shift is against Ru metal, from the density at the nucleus by a straight line that is fitted to the measured shifts of 11 sites. Four of those are complex ions, which we calculated in salts of our own choice. We haven't compared this nucleus's calculated couplings with measured ones.", "The gradients are those of the magnetic state, whose order, uneven filling of the orbitals or slight distortion can give a site a gradient or an asymmetry that the structure's symmetry forbids.", "The remaining notes are on the crystal's structure and ground state.", "r²SCAN puts the magnetic metals Cr, Fe and Co too low in energy beside many of their compounds, so one that has been made can seem unstable, most of all where that element is among its competing phases.", "r²SCAN can give a metal moments that are too large, or that the real one lacks, and can choose the wrong order."], "values": {"sites": {"Ru": {"isomer_shift_mm_per_s": -0.38, "quadrupole_coupling_mm_per_s": 0.25, "Vzz_1e21_V_per_m2": 3.19, "asymmetry": 0.07, "Vzz_axis": "along c", "contact_hyperfine_field_T": null}}}, "structure": {"cell": {"a": 4.134, "c": 10.652}, "sites": [["Sr", "2g", 0, 0.5, 0.2485], ["Co", "1a", 0, 0, 0], ["Co", "1b", 0.5, 0.5, 0], ["Co", "1c", 0.5, 0.5, 0.5], ["Ru", "1d", 0, 0, 0.5], ["Ge", "2g", 0, 0.5, 0.6101], ["Ge", "2g", 0, 0.5, 0.8912]], "relaxed_in": "r²SCAN", "starting_structure": "a calculated one, made by putting other elements into a structure from the Materials Project or the Crystallography Open Database and relaxing it with the learned potential PET-OMat"}, "ground_state": {"method": "r²SCAN", "program": "dft", "energy_above_hull_meV_per_atom": 5, "magnetic_order": "antiferromagnetic"}, "notes_on_the_results": {"notes": ["At Ru the calculation gives a contact hyperfine field of size 2.0 T.", "By Löwdin's projections, Ru's d orbitals hold 7.53 electrons, and dxy + dx²−y² − (dxz + dyz)/2 − dz² is −0.18, with z along the axis of Vzz. These counts move charge from anions to cations, so they compare only between sites with like neighbours, and to about 0.03 electron. A positive imbalance makes Vzz more positive, but uneven p orbitals, which aren't counted, often outweigh it."]}, "run_times": {"this_property": ["r²SCAN single point with electric field gradients (20 atoms, 540 k-points, spin-polarised): 14 min on 16 vCPUs (AMD EPYC).", "r²SCAN single point with electric field gradients (20 atoms, 280 k-points, spin-polarised): 10 min on 32 vCPUs (AMD EPYC).", "r²SCAN single point with electric field gradients, with its SCF unconverged (20 atoms, 280 k-points, spin-polarised): 10 min on 16 vCPUs (AMD EPYC).", "r²SCAN single point, with its SCF unconverged (20 atoms, 280 k-points, spin-polarised): 10 min on 16 vCPUs (AMD EPYC).", "r²SCAN single point (20 atoms, 280 k-points, spin-polarised): 9.2 min on 32 vCPUs (AMD EPYC).", "Together these used 19 vCPU-hours."]}}